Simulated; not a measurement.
{"formula": "K3Na(SO3)2", "space_group": "P-3m1", "property": "effective masses", "method": {"name": "r²SCAN without spin–orbit coupling or phonons, as the bare bands' conductivity masses, averaged over each edge's carriers at 300 K", "program": "The DFT code and BoltzTraP2 26.3.1", "known_error": "We have no test on bands as narrow as its holes', whose masses depend strongly on the functional, and whose real carriers often hop as small polarons, while in our tests the electrons' masses of 12 semiconductors were 8% off HSE06's."}, "notes": ["A carrier's mass is the harmonic mean over directions.", "The distance to the next band is the least at one k-point, among the states within 0.1 eV of the edge.", "A density-of-states mass gives the effective density of states at 300 K, and can lie under the conductivity mass where a band isn't parabolic.", "The remaining notes are on the crystal's structure and ground state.", "The gap in r²SCAN is typically 20 to 30% too narrow, by our tests."], "structure": {"cell": {"a": 5.721, "c": 6.859}, "sites": [["K", "1a", 0, 0, 0], ["K", "2d", "1/3", "2/3", 0.3306], ["Na", "1b", 0, 0, 0.5], ["S", "2d", "1/3", "2/3", 0.8018], ["O", "6i", 0.1917, 0.8083, 0.7127]], "relaxed_in": "r²SCAN", "starting_structure": "a calculated one from the Alexandria database"}, "values": {"electron_mass_mₑ": 1.8, "electron_masses_by_direction_mₑ": {"in the ab plane": 2.0, "along c": 1.6}, "electron_density_of_states_mass_mₑ": 2.8, "effective_density_of_conduction_states_at_300_K_per_cm3": 1.2e+20, "conduction_bottom_at": "K", "distance_to_the_next_conduction_band_eV": 0.6, "hole_mass_mₑ": 12, "hole_masses_by_direction_mₑ": {"in the ab plane": 8.8, "along c": 44}, "hole_density_of_states_mass_mₑ": 9.8, "effective_density_of_valence_states_at_300_K_per_cm3": 7.7e+20, "valence_top_at": "Γ", "distance_to_the_next_valence_band_eV": 0.15}, "ground_state": {"method": "r²SCAN", "program": "dft", "energy_above_hull_meV_per_atom": 81, "magnetic_order": "none"}, "run_times": {"this_property": ["r²SCAN single point with band energies (12 atoms, 4×4×4 k-mesh, bands at 38 k-points): 8 s on 4 vCPUs (Intel Xeon).", "r²SCAN single point with band energies, 4 runs (12 atoms, 4×4×4 k-mesh): from 9 s (bands at 233 k-points) to 12 s (bands at 320 k-points) on 16 vCPUs (Intel Xeon), summing to 42 s.", "BoltzTraP2, band interpolation and Boltzmann transport (12 atoms, 4 bands, 484 irreducible k-points): 6 s on 4 vCPUs (AMD EPYC).", "Together these used 12 vCPU-minutes."]}}